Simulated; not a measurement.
{"formula": "C14H14Cl2CuN2O2", "space_group": "P-1", "property": "relaxed structure and formation energy", "method": {"name": "r²SCAN+rVV10", "program": "dft", "known_error": "On molecular and organic crystals with hydrogen in our tests, none with a Hubbard U, it put 14 formation energies 0.1 eV per atom below their measured enthalpies, and made volumes 5% too small, on average. Its competing phases and elements may have used any of our builds. Put on one zero, their energies agreed within 0.13 meV per atom in nine of ten, but about one magnetic run in fifty ended in another state."}, "notes": ["The hull is built from a list of measured and predicted phases of these elements, in the same method. Most of those were relaxed by a learned potential and then loosely by DFT, which in a few left the potential's cell as it was.", "In our tests the cohesive energies of 22 transition metals missed by 0.4 eV per atom on average, and a compound carries its elements' errors in proportion.", "The formation energy leaves out zero-point energy, which matters with so much hydrogen.", "The cohesive energy is relative to free atoms, and not to free molecules.", "An organic compound can lie far above the hull and still keep, since its bonds change only over high barriers.", "The groups are judged by their atoms' distances, and leave out bonds to metals.", "A label such as H1 counts that element's sites, in the structure's order.", "The formation energy is relative to N₂ molecules, H₂ molecules, fcc Cu, graphite, O₂ molecules and Cl₂ molecules.", "Our list of phases has no other structure of this formula, so none was compared.", "r²SCAN binds monovalent Cu in oxides too weakly against divalent Cu and the metal, by about 0.1 eV for each Cu atom in our test against measurement. So it makes Cu₂O unstable against CuO and Cu, though the real one is stable. r²SCAN binds monovalent Cu in halides too weakly against divalent Cu and the metal, by 0.3 to 0.5 eV for each Cu atom in our tests against measurement. So it makes the real CuCl, CuBr and CuI unstable, and halides with less Cu too stable.", "Without a U, the gap in r²SCAN+rVV10 of a compound with moments on an open d shell can be several times too narrow.", "r²SCAN+rVV10 can choose the wrong magnetic order, or give one to a crystal that really has none."], "caution": "Some of these results are doubtful; see the notes after them.", "structure": {"cell": {"a": 7.315, "b": 7.236, "c": 7.883, "alpha": 99.33, "beta": 108.28, "gamma": 109.48}, "sites": [["N", "2i", 0.1875, 0.1472, 0.8888], ["H", "2i", 0.1746, 0.6344, 0.4545], ["H", "2i", 0.1601, 0.3322, 0.5213], ["H", "2i", 0.1761, 0.8319, 0.6166], ["H", "2i", 0.3033, 0.6687, 0.0512], ["H", "2i", 0.3993, 0.8754, 0.5544], ["H", "2i", 0.4512, 0.1507, 0.0869], ["H", "2i", 0.4514, 0.5719, 0.337], ["Cu", "1a", 0, 0, 0], ["C", "2i", 0.1045, 0.1973, 0.7341], ["C", "2i", 0.1293, 0.8666, 0.3414], ["C", "2i", 0.228, 0.8014, 0.5033], ["C", "2i", 0.2302, 0.2979, 0.6486], ["C", "2i", 0.394, 0.1946, 0.9619], ["C", "2i", 0.4455, 0.3474, 0.7248], ["C", "2i", 0.4706, 0.7049, 0.1161], ["O", "2i", 0.2328, 0.9687, 0.2677], ["Cl", "2i", 0.0299, 0.3122, 0.1711]], "relaxed_in": "r²SCAN+rVV10", "before_relaxation": {"source": "a measured one from the Crystallography Open Database", "space_group": "P-1", "cell": {"a": 7.503, "b": 7.554, "c": 8.023, "alpha": 98.8, "beta": 110.5, "gamma": 109.98}, "sites": [["N", "2i", 0.1893, 0.1464, 0.8969], ["H", "2i", 0.1649, 0.6497, 0.4563], ["H", "2i", 0.178, 0.329, 0.5592], ["H", "2i", 0.1876, 0.8346, 0.5957], ["H", "2i", 0.3303, 0.6859, 0.0423], ["H", "2i", 0.3696, 0.8481, 0.5377], ["H", "2i", 0.4478, 0.1543, 0.0795], ["H", "2i", 0.465, 0.5962, 0.3048], ["Cu", "1a", 0, 0, 0], ["C", "2i", 0.1101, 0.1991, 0.744], ["C", "2i", 0.1223, 0.8573, 0.3345], ["C", "2i", 0.2198, 0.7915, 0.4954], ["C", "2i", 0.2353, 0.2946, 0.6653], ["C", "2i", 0.3932, 0.1898, 0.9734], ["C", "2i", 0.4478, 0.3388, 0.7462], ["C", "2i", 0.4725, 0.714, 0.0987], ["O", "2i", 0.2256, 0.9543, 0.2672], ["Cl", "2i", 0.0463, 0.2968, 0.1801]]}}, "values": {"formation_energy_eV_per_atom": -0.21, "energy_above_hull_meV_per_atom": 233, "cohesive_energy_eV_per_atom": 4.86, "band_gap_eV": 1.52, "gap_is_direct": false, "least_direct_gap_eV": 1.53, "density_g_per_cm3": 1.75, "volume_Å3_per_atom": 10.19, "magnetic_order": "ferromagnetic", "kind_of_order_is_decided_in_this_method": false, "net_moment_μB_per_formula_unit": 1.0, "covalent_groups_of_non_metals_per_formula_unit": {"C7H7NO": 2}, "dimensions_of_bonding": 0, "is_polar": false, "nearest_neighbours_Å": {"H–C": 1.08, "C–O": 1.22, "N–C": 1.33, "N–Cu": 1.97, "Cu–Cl": 2.34}, "neighbours": {"N": "2 C at 1.33 and 1.35 Å (120° apart) and 1 Cu at 1.97 Å", "H1, H2, H3, H4, H5, H6 and H7": "1 C at 1.08 to 1.10 Å", "Cu": "2 N at 1.97 Å (180° apart), 2 Cl at 2.34 Å and 2 O at 2.36 Å [CuN₂Cl₂O₂ octahedron, uneven bonds, angles 76 to 104°]", "C1": "1 N at 1.35 Å and 2 C at 1.39 and 1.50 Å", "C2": "1 O at 1.22 Å and 2 C at 1.49 and 1.50 Å", "C3": "3 H (2 at 1.09 and 1 at 1.10 Å) and 1 C at 1.49 Å", "C4, C6 and C7": "1 H at 1.08 Å and 2 C at 1.39 Å (C–C–C 118 to 119°)", "C5": "1 H at 1.09 Å, 1 N at 1.33 Å and 1 C at 1.39 Å (N–C–C 122°)", "O": "1 C at 1.22 Å and 1 Cu at 2.36 Å (C–O–Cu 109°)", "Cl": "1 Cu at 2.34 Å"}, "lowest_mixture_of_other_formulas": [{"formula": "C", "share_of_atoms": 0.386}, {"formula": "NH4Cl", "space_group": "P-43m", "share_of_atoms": 0.343, "formation_energy_eV_per_atom": -0.706, "structure_is_from": "the Materials Project"}, {"formula": "H2O", "space_group": "R-3", "share_of_atoms": 0.171, "formation_energy_eV_per_atom": -1.067, "structure_is_from": "the Materials Project"}, {"formula": "CH4", "space_group": "I-43m", "share_of_atoms": 0.071, "formation_energy_eV_per_atom": -0.258, "structure_is_from": "the Materials Project"}, {"formula": "Cu", "share_of_atoms": 0.029}], "energy_above_that_mixture_meV_per_atom": 233}, "measured": ["Measured at 297 K: a = 7.503 Å, b = 7.554 Å, c = 8.023 Å, α = 98.80°, β = 110.50° and γ = 109.98° (Alvarez-Miguel et al., Dalton Transactions, 2019; COD 7701877). The relaxed volume is 6.3% smaller. In the measured cell, the relaxed fractional coordinates put every atom but H within 0.20 Å of its measured place, and every H within 0.37 Å. A measured place of H is often rough, above all where it was found with X-rays, which hardly see H and put it too near the atom that it is bonded to.", "Measured: volume 10.87 Å³/atom (297 K, diffraction)."], "notes_on_the_results": {"notes": ["DFT reaches this structure both by itself and after a learned potential has taken the relaxation's first steps. No distortion of lower symmetry was looked for, except any that an order of spins or orbitals brings, so the crystal may be unstable against one.", "Its volume ends 6% smaller than in the measured structure from which it began. The calculation leaves out thermal and zero-point expansion.", "The strongest bonds, judged by their lengths, form separate CuC₁₄O₂N₂H₁₄Cl₂ groups, and the shortest contact between those is H–H at 2.31 Å. Between atoms other than H it is C–O at 3.30 Å.", "The magnetic order is undecided, since the lowest states are too close to rank with confidence. The spins lie 7.2 Å or more apart and hardly couple, so they would be paramagnetic at all but the lowest temperatures.", "The band gap is indirect, from Γ to the zone-boundary point k = (0.5, 0, −0.5). Both edges of the gap belong to the minority spin. The least direct gap within one spin lies at the zone-boundary point k = (0.5, 0, −0.5). Here k is in the reciprocal axes of the conventional cell."]}, "run_times": {"relaxation_and_ground_state": ["The learned potential PET-MAD, first guess at the structure, which DFT may not use (35 atoms): 20 s on 4 vCPUs (Intel Xeon).", "r²SCAN+rVV10 single point, 15 runs: from 6 s (35 atoms, 3×3×3 k-mesh, light settings) to 14 s (70 atoms, 12 k-points, spin-polarised, light settings) on 16 vCPUs (AMD EPYC), summing to 2.6 min.", "r²SCAN+rVV10 relaxation, 6 runs (spin-polarised): from 14 s (35 atoms, 36 k-points, 2 steps) to 60 s (70 atoms, 75 k-points, 2 steps) on 16 vCPUs (AMD EPYC), summing to 3.4 min.", "r²SCAN+rVV10 single point with band energies, 2 runs (35 atoms, 150 k-points, spin-polarised): 31 s (bands at 15 k-points) and 40 s (bands at 126 k-points) on 16 vCPUs (AMD EPYC).", "Together these used 1.9 vCPU-hours."]}}